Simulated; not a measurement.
{"series": "Permittivity and gap: a (hkl) superlattice of rock-salt SrO and BaO, with 2 and 1 planes of cations in turn, stress-free", "what_changes": "the layers' plane", "about": "These values are gathered from the members' own records, and the series may have further members that aren't given here. A pair of members is compared in the methods that have both. The methods disagree on it if two put it in opposite orders, each by more than any stated margin, and it's otherwise too close to tell if one is within that margin. Signs are counted likewise. A percentage is null where the mean size is within the margin. Agreement between methods doesn't show that they're right.", "quantities": [{"quantity": "1000 over the static permittivity normal to the layers", "methods_and_checks": ["DFT in VASP at 0 K, in small ordered cells, from structures that the learned potential PET-MAD proposed. Each functional has its own relaxations. Of the checks against measurements that bear on such cells, r²SCAN+rVV10 passed 2 and missed none, as the members' records say. None was of a superlattice."], "members": [{"member": "(001)", "r²SCAN+rVV10": 27.8, "PBEsol": 16.2, "LDA": 13.1}, {"member": "(110)", "r²SCAN+rVV10": 42.0, "PBEsol": 33.7, "LDA": 35.9}, {"member": "(111)", "r²SCAN+rVV10": 43.4, "PBEsol": 35.5, "LDA": 37.9}], "agreement": {"margin": 0.5, "all methods": {"on_each_member's_sign": {"agree": 3, "disagree": 0}, "on_each_pair's_order": {"agree": 3, "disagree": 0}}, "PBEsol against r²SCAN+rVV10": {"on_each_member's_sign": {"agree": 3, "disagree": 0}, "on_each_pair's_order": {"agree": 3, "disagree": 0}, "mean_difference": -9.27, "mean_absolute_difference_as_percent_of_the_mean_size": 24.6, "mean_absolute_difference_in_changes_between_members_as_percent_of_their_mean_size": 23.7}, "LDA against r²SCAN+rVV10": {"on_each_member's_sign": {"agree": 3, "disagree": 0}, "on_each_pair's_order": {"agree": 3, "disagree": 0}, "mean_difference": -8.77, "mean_absolute_difference_as_percent_of_the_mean_size": 23.2, "mean_absolute_difference_in_changes_between_members_as_percent_of_their_mean_size": 59.0}}}, {"quantity": "1000 over the mean static permittivity", "methods_and_checks": ["DFT in VASP at 0 K, in small ordered cells, from structures that the learned potential PET-MAD proposed. Each functional has its own relaxations. Of the checks against measurements that bear on such cells, r²SCAN+rVV10 passed 2 and missed none, as the members' records say. None was of a superlattice."], "members": [{"member": "(001)", "r²SCAN+rVV10": 33.9, "PBEsol": 23.4, "LDA": 21.7}, {"member": "(110)", "r²SCAN+rVV10": 35.8, "PBEsol": 27.3, "LDA": 27.5}, {"member": "(111)", "r²SCAN+rVV10": 41.6, "PBEsol": 33.7, "LDA": 35.7}], "agreement": {"margin": 0.5, "all methods": {"on_each_member's_sign": {"agree": 3, "disagree": 0}, "on_each_pair's_order": {"agree": 3, "disagree": 0}}, "PBEsol against r²SCAN+rVV10": {"on_each_member's_sign": {"agree": 3, "disagree": 0}, "on_each_pair's_order": {"agree": 3, "disagree": 0}, "mean_difference": -8.97, "mean_absolute_difference_as_percent_of_the_mean_size": 24.2, "mean_absolute_difference_in_changes_between_members_as_percent_of_their_mean_size": 33.8}, "LDA against r²SCAN+rVV10": {"on_each_member's_sign": {"agree": 3, "disagree": 0}, "on_each_pair's_order": {"agree": 3, "disagree": 0}, "mean_difference": -8.8, "mean_absolute_difference_as_percent_of_the_mean_size": 23.7, "mean_absolute_difference_in_changes_between_members_as_percent_of_their_mean_size": 81.8}}}, {"quantity": "the permittivity between fields of ±1 MV/cm normal to the layers", "methods_and_checks": ["DFT in VASP at 0 K, in small ordered cells, from structures that the learned potential PET-MAD proposed. Each functional has its own relaxations. For such cells it has no check against measurements."], "members": [{"member": "(001)", "r²SCAN+rVV10": 35.1, "PBEsol": 53.8, "LDA": 60.0}, {"member": "(110)", "r²SCAN+rVV10": 23.8, "PBEsol": 29.5, "LDA": 27.9}, {"member": "(111)", "r²SCAN+rVV10": 23.2, "PBEsol": 28.6, "LDA": 26.5}], "agreement": {"margin": 1.1, "all methods": {"on_each_member's_sign": {"agree": 3, "disagree": 0}, "on_each_pair's_order": {"agree": 2, "disagree": 0, "too_close_to_tell": 1}}, "PBEsol against r²SCAN+rVV10": {"on_each_member's_sign": {"agree": 3, "disagree": 0}, "on_each_pair's_order": {"agree": 2, "disagree": 0, "too_close_to_tell": 1}, "mean_difference": 9.93, "mean_absolute_difference_as_percent_of_the_mean_size": 36.3, "mean_absolute_difference_in_changes_between_members_as_percent_of_their_mean_size": 111.8}, "LDA against r²SCAN+rVV10": {"on_each_member's_sign": {"agree": 3, "disagree": 0}, "on_each_pair's_order": {"agree": 2, "disagree": 0, "too_close_to_tell": 1}, "mean_difference": 10.8, "mean_absolute_difference_as_percent_of_the_mean_size": 39.3, "mean_absolute_difference_in_changes_between_members_as_percent_of_their_mean_size": 181.5}}}, {"quantity": "the gap, in eV", "methods_and_checks": ["DFT in VASP at 0 K, in small ordered cells, from structures that the learned potential PET-MAD proposed. Each functional has its own relaxations, but for the hybrids and any G₀W₀, which are on the r²SCAN+rVV10 structures. Of the checks against measurements that bear on such cells, HSE06 passed 1 and missed none, as the members' records say. None was of a superlattice."], "members": [{"member": "(001)", "r²SCAN+rVV10": 2.61, "PBEsol": 2.1, "LDA": 1.91, "HSE06": 3.67, "dielectric-dependent hybrid": 4.38}, {"member": "(110)", "r²SCAN+rVV10": 2.86, "PBEsol": 2.36, "LDA": 2.22, "HSE06": 3.93, "dielectric-dependent hybrid": 4.64}, {"member": "(111)", "r²SCAN+rVV10": 3.11, "PBEsol": 2.65, "LDA": 2.53, "HSE06": 4.16, "dielectric-dependent hybrid": 4.86, "G₀W₀": 4.64}], "agreement": {"margin": 0.02, "all methods": {"on_each_member's_sign": {"agree": 3, "disagree": 0}, "on_each_pair's_order": {"agree": 3, "disagree": 0}}, "PBEsol against r²SCAN+rVV10": {"on_each_member's_sign": {"agree": 3, "disagree": 0}, "on_each_pair's_order": {"agree": 3, "disagree": 0}, "mean_difference": -0.49, "mean_absolute_difference_as_percent_of_the_mean_size": 17.1, "mean_absolute_difference_in_changes_between_members_as_percent_of_their_mean_size": 10.0}, "LDA against r²SCAN+rVV10": {"on_each_member's_sign": {"agree": 3, "disagree": 0}, "on_each_pair's_order": {"agree": 3, "disagree": 0}, "mean_difference": -0.64, "mean_absolute_difference_as_percent_of_the_mean_size": 22.4, "mean_absolute_difference_in_changes_between_members_as_percent_of_their_mean_size": 24.0}, "HSE06 against r²SCAN+rVV10": {"on_each_member's_sign": {"agree": 3, "disagree": 0}, "on_each_pair's_order": {"agree": 3, "disagree": 0}, "mean_difference": 1.06, "mean_absolute_difference_as_percent_of_the_mean_size": 37.1, "mean_absolute_difference_in_changes_between_members_as_percent_of_their_mean_size": 4.0}, "dielectric-dependent hybrid against r²SCAN+rVV10": {"on_each_member's_sign": {"agree": 3, "disagree": 0}, "on_each_pair's_order": {"agree": 3, "disagree": 0}, "mean_difference": 1.77, "mean_absolute_difference_as_percent_of_the_mean_size": 61.8, "mean_absolute_difference_in_changes_between_members_as_percent_of_their_mean_size": 6.0}}}]}